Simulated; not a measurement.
{"formula": "HoCuS2", "space_group": "Pnma", "property": "point defect", "of": {"defect": "Cu vacancy"}, "method": {"name": "HSE06 supercell at one k-point, with the atoms held where r²SCAN left them after a search in PBEsol, and corrected for its size", "program": "VASP 6.6.1, with our DFT code for the band gap and the permittivities, and pydefect 0.10.1 for the correction"}, "notes": ["Charges from +1 to −1 were calculated, in a supercell of 64 atoms whose images lie 10.0 Å apart. There, at one mean-value k-point, away from Γ, VASP relaxed five defect structures with PBEsol, and then, with r²SCAN, the best at each charge that the defect held. A relaxation stops, often at its first step in the second functional, once it is predicted to gain under 4 meV more in the first or 8 meV in the second, and that gain is counted. One that runs out of steps may have up to 50 meV left. The size correction (after Kumagai and Oba) uses a static permittivity of 13.4 to 16.3 by axis.", "The remaining notes are on the crystal's structure and ground state.", "Ho is calculated as trivalent, with its 4f electrons held in the core, so their moment and levels are left out. Its PAW file is pslibrary's, regenerated with an added f projector that was set by agreement with VASP.", "r²SCAN puts Cu's and Ag's filled d levels too high, so such a compound's gap is typically 0.6 to 1.1 eV too narrow, and can close."], "caution": "Some of these results are doubtful; see the notes after them.", "structure": {"cell": {"a": 13.345, "b": 3.925, "c": 6.225}, "sites": [["Ho", "4c", 0.1342, 0.25, 0.0009], ["Cu", "4c", 0.4562, 0.25, 0.1225], ["S", "4c", 0.2965, 0.25, 0.258], ["S", "4c", 0.4606, 0.25, 0.7452]], "relaxed_in": "r²SCAN", "starting_structure": "a measured one from the Crystallography Open Database"}, "values": {"host_band_gap_eV": 2.63, "stable_charges": [0, -1], "transition_levels": [{"charges": "0/-1", "above_valence_band_eV": null, "below_conduction_band_eV": null}]}, "ground_state": {"method": "r²SCAN", "program": "our DFT code", "energy_above_hull_meV_per_atom": 0, "magnetic_order_without_4f_moments": "none"}, "notes_on_the_results": {"notes": ["VASP then ran HSE06 on two of the defect's structures and on the perfect cell, with the atoms held. Those are the states that were stable in r²SCAN or might become so, and the hybrid hasn't tested any other charge. The valence-band top is the perfect cell's highest level, moved by r²SCAN's step from its k-point to the true top, and the gap of 2.6 eV is HSE06's by our DFT code. The 4f electrons of Ho are held in the core, so any band edge, level or trapping that they would bring is left out.", "A carrier is widely spread in the hybrid. In so small a cell its exchange with itself and the size correction then make its level too deep, so that isn't settled. In our tests such acceptors came out 0.15 to 0.35 eV deeper than measured.", "As the Fermi level rises through the gap, the defect's charge goes from 0 to −1. (0/−1) isn't settled, and came out 0.07 eV above the valence-band top and 2.56 eV below the conduction-band bottom. No positive state was found to be stable in the gap.", "Counting from the valence-band top, the study from r²SCAN's energies, in the same gap, has (0/−1) shallow, about 0.052 eV from the valence-band top by a hydrogen-like model.", "At a charge of −1, its 4 nearest S (at first 2.29 to 2.40 Å away) move about 0.05 Å outwards, and its 2 nearest Cu (at first 2.75 Å away) move about 0.05 Å inwards. At a charge of 0, with one unpaired electron, its 4 nearest S (at first 2.29 to 2.40 Å away) move about 0.05 Å outwards, and its 2 nearest Cu (at first 2.75 Å away) move about 0.05 Å inwards.", "At a charge of 0 a carrier has a wide orbital, which in so small a cell gains up to 0.10 eV too much by exchange with itself, so it may be bound that much less.", "HSE06 often makes so wide a gap too narrow, by a few tenths of an eV or, in the widest, by over 2 eV, so levels may lie further from one edge or both than is given, and one just inside the true gap may be missed."], "on_the_method": {"known_error": "This sort of defect wasn't checked systematically, but donors' levels deeper than 0.1 eV were 0.3 eV from measured ones on average, and anion vacancies' 0.5 eV."}}, "run_times": {"this_property": ["Our DFT code, r²SCAN single point (16 atoms, 30 k-points): 13 s on 4 vCPUs (AMD EPYC).", "Our DFT code, HSE06 single point with band energies (16 atoms, 30 k-points, bands at 4 k-points): 3.0 min on 16 vCPUs (AMD EPYC).", "Our DFT code, r²SCAN single point with band energies (16 atoms, 64 k-points, bands at 4 k-points): 20 s on 4 vCPUs (AMD EPYC).", "Our DFT code, r²SCAN DFPT Γ-point phonons, permittivity and Born charges with their ground state (16 atoms, 48 k-points, 384-point k-mesh for the field's response in a reduced basis): 8.2 min on 16 vCPUs (AMD EPYC).", "pydefect, finite-size charge corrections, 7 runs: 2 to 3 s each on 4 vCPUs, summing to 16 s.", "Its runs, timed or not, include those on the perfect crystal, and the semilocal search for the defect's structures."]}}